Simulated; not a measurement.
{"formula": "Ta4AlC3", "space_group": "P6_3/mmc", "property": "the elastic constants, and the bulk, shear and Young's moduli, in HSE06", "method": {"name": "small strains in HSE06, starting from the crystal as relaxed in HSE06", "program": "dft", "run_in": "HSE06", "as_run": ["The DFT code strained the relaxed crystal in HSE06. Its stresses are corrected for a coarse k-mesh by runs of r²SCAN. r²SCAN has next to no gap there, so a second coarse mesh checks that correction."], "in_general": "The crystal is relaxed in HSE06, with D3 dispersion if its ground state is in HSE06+D3 or has layers, chains or molecules, and strained slightly along each independent direction, in its magnetic order. Each cell's atoms are relaxed on a coarse k-mesh, and r²SCAN's change of stress on a fine one corrects for that, except in magnetic, correlated or nearly gapless insulators. The moduli are Hill's means at 0 K. The DFT code relaxes the crystal and each strained cell's atoms, and gives the stresses. Our own scripts combine them and fit the constants.", "caveats": ["Two forms have this group. This is β, with some Ta in trigonal prisms of C, and α is calculated apart."]}, "values": {"bulk_modulus_in_HSE06_in_GPa": 258, "shear_modulus_in_HSE06_in_GPa": 163, "Young's_modulus_in_HSE06_in_GPa": 404}, "structure": {"cell": {"a": 3.081, "c": 24.566}, "sites": [["Ta", "4f", "1/3", "2/3", 0.0546], ["Ta", "4f", "1/3", "2/3", 0.6592], ["Al", "2c", "1/3", "2/3", 0.25], ["C", "2a", 0, 0, 0], ["C", "4e", 0, 0, 0.1101]], "relaxed_in": "HSE06", "starting_structure": "a calculated one from the Materials Project"}, "notes_on_the_results": {"notes": ["The DFT code strained the relaxed crystal in HSE06. Its stresses are corrected for a coarse k-mesh by runs of r²SCAN. r²SCAN has next to no gap there, so a second coarse mesh checks that correction.", "Elastic constants in GPa (atoms relaxed under strains of about 2%, x along a and y in the plane of a and b): C₁₁ = 502, C₁₂ = 146, C₁₃ = 142, C₃₃ = 458, C₄₄ = 148.", "A polycrystal, by Hill's mean: bulk modulus 258 GPa, shear modulus 163 GPa, Young's modulus 404 GPa, Poisson's ratio 0.24.", "With 162 k-points on the coarse mesh in place of 64, the bulk and shear moduli are 258 and 163 GPa, and single strains' stiffnesses move by up to 1%.", "Held at HSE06's lattice and not its own, and with its atoms relaxed, r²SCAN gives a bulk modulus of 260 GPa and a shear modulus of 160 GPa."], "on_the_method": {"caveats": ["With 162 k-points on the coarse mesh in place of 64, the bulk and shear moduli are 258 and 163 GPa, and single strains' stiffnesses move by up to 1%."]}}, "run_times": {"this_calculation": ["r²SCAN relaxation in a fixed cell for the elastic constants, 5 runs (16 atoms, 1,083 k-points): from 25 s (6 steps) to 2.1 min (5 steps) on 16 vCPUs, summing to 5.0 min.", "HSE06 relaxation in a fixed cell for the elastic constants, 4 runs (16 atoms, 64 k-points): from 79 s (5 steps) to 3.7 min (6 steps) on 16 vCPUs (AMD EPYC), summing to 9.2 min.", "r²SCAN single point for the elastic constants, 8 runs (16 atoms): from 8 s (64 k-points) to 21 s (162 k-points) on 4 vCPUs (Intel Xeon), summing to 1.8 min.", "r²SCAN single point for the elastic constants, 4 runs (16 atoms, 1,083 k-points): 6 to 28 s each on 16 vCPUs, summing to 57 s.", "HSE06 single point for the elastic constants, 4 runs (16 atoms, 162 k-points): 63 s to 2.9 min each on 16 vCPUs, summing to 7.8 min.", "Together these used 6.3 vCPU-hours."]}}